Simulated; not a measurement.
{"formula": "Sr2RhPtSn4", "space_group": "Amm2", "property": "optical response and colour of a metal", "method": {"name": "r²SCAN", "program": "dft", "known_error": "In our tests on 21 metals, its reflectance near 633 nm missed the measured one by 4 percentage points in the median, but by 19 to 28 in copper, TiN and AuAl₂, and in an earlier test by 38 in VN."}, "notes": ["The spectrum is that of independent particles, without local fields or spin–orbit coupling. The free electrons' damping isn't calculated, but taken as 0.1 eV. The transitions between bands are smeared by 0.1 eV, and their lifetimes, which would smooth peaks and dips, are left out.", "A reflectance is a flat surface's at normal incidence, and the colour is that of its mirror reflection in daylight. They and ε are means over polarisations. The film is free-standing and has that mean ε, and the sunlight is AM1.5G. The sphere is far smaller than the wavelength, and a value for a range is a mean over photon energy.", "The lowest plasmon is taken as the first energy at which ε₁ rises through zero with an ε₂ under 2, or under 5 if that zero is sharp. The strongest peak of energy loss can lie far higher. Over 8 eV ε₁ often grazes zero, so the plasmon can be many eV wide, and another zero could have counted. Its energy hasn't been tested against measurement."], "structure": {"cell": {"a": 7.682, "b": 4.379, "c": 11.817}, "sites": [["Sr", "2a", 0, 0, 0], ["Sr", "2b", 0.5, 0, 0.1182], ["Rh", "2a", 0, 0, 0.2717], ["Pt", "2b", 0.5, 0, 0.8449], ["Sn", "4c", 0.1972, 0, 0.7134], ["Sn", "4c", 0.2956, 0, 0.4015]], "relaxed_in": "r²SCAN", "starting_structure": "a calculated one from the Open Quantum Materials Database"}, "values": {"unscreened_plasma_energy_of_free_electrons_eV": 4.46, "least_unscreened_plasma_energy_over_polarisations_eV": 3.83, "polarisation_of_plasmon_and_onset": "along a", "lowest_plasmon_eV": 12.89, "interband_onset_eV": null, "reflectance_percent": {"450 nm": 44, "550 nm": 43, "633 nm": 43, "650 nm": 43}, "permittivity_at_633_nm": {"ε1": 2.0, "ε2": 12}, "interband_ε2": {"0.5 eV": 41, "0.75 eV": 27, "1 eV": 24, "1.25 eV": 16, "1.5 eV": 12, "2 eV": 12, "3 eV": 12, "5 eV": 6.9}, "colour_CIELAB": {"L*": 71, "a*": 0, "b*": -1, "C*": 1}, "sunlight_absorbed_by_an_opaque_piece_percent": 47, "daylight_through_a_10_nm_film_percent": 34, "width_of_hyperbolic_range_eV": 0.0, "absorption_of_a_small_sphere_in_water_um2_per_um3": {"400 to 700 nm": 18, "700 to 1350 nm": 9.0}, "mean_interband_ε2_from_800_to_2500_nm": 23}, "ground_state": {"method": "r²SCAN", "program": "dft", "energy_above_hull_meV_per_atom": 8, "magnetic_order": "none"}, "notes_on_the_results": {"notes": ["The free electrons' plasma energy is 4.46 eV (4.9 along a, 4.6 along b and 3.8 along c). The plasmon is given for light polarised along a, where the crystal conducts best. That polarisation's ε₁ first rises through zero at 1.58 eV, but with an ε₂ of 12 that is too damped to count as a plasmon. The lowest zero that is sharp, or has little loss, is the plasmon at 12.89 eV.", "For light polarised along a, the ε₂ of the transitions between bands is already over 1 at 0.3 eV, the lowest energy that is looked at, so no onset is given. A clear window, in which it stays under 1 just above the plasmon, is looked for only where the plasmon lies under 5 eV.", "At 633 nm, depending on the polarisation, it reflects 41% along a, 43% along b and 44% along c, a contrast of 3 points.", "The absorption of a small sphere of it in water has no strong, clear peak between 0.5 and 5 eV, but rises to 72 μm² per μm³ by 5 eV. The sphere's plasmon needs ε₁ near −3.5 and a small ε₂.", "From 3.87 eV to 4.78 eV, ε₁ is negative for one polarisation and positive for another, and that is the widest of several such stretches. But to count as hyperbolic it has to be larger in size than ε₂ in both, and no such range is 0.05 eV wide. Within that stretch it comes nearest at 4.52 eV, where ε is −3.1 + 8.0i along a, −0.08 + 9.8i along b and 1.1 + 6.9i along c."]}, "run_times": {"this_property": ["r²SCAN single point with independent-particle optics (8 atoms, 288 k-points, 144-point k-mesh for the optics, 133 bands, k·p interpolation between the k-points): 2.2 min on 4 vCPUs (AMD EPYC)."]}}